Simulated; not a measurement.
{"formula": "BaAg2MgV2O8", "space_group": "P-3", "property": "point defect", "of": {"defect": "Mg vacancy"}, "method": {"name": "HSE06 supercell at one k-point, with the atoms held where r²SCAN left them after a search in PBEsol, and corrected for its size", "program": "VASP 6.6.1, with our DFT code for the band gap and the permittivities, and pydefect 0.10.1 for the correction"}, "notes": ["Charges from +2 to −2 were calculated, in a supercell of 84 atoms whose images lie 9.5 Å apart. There, at one mean-value k-point, away from Γ, VASP relaxed 27 defect structures with PBEsol, and then, with r²SCAN, the best at each charge that the defect held. A relaxation stops, often at its first step in the second functional, once it is predicted to gain under 4 meV more in the first or 8 meV in the second, and that gain is counted. One that runs out of steps may have up to 50 meV left. The size correction (after Kumagai and Oba) uses a static permittivity of 10.4 to 16.7 by axis.", "VASP then ran HSE06 on six of the defect's structures and on the perfect cell, with the atoms held. Those are the states that were stable in r²SCAN or might become so, and the hybrid hasn't tested any other charge. The valence-band top is the perfect cell's highest level, moved by r²SCAN's step from its k-point to the true top, and the gap of 4.4 eV is HSE06's by our DFT code.", "The remaining notes are on the crystal's structure and ground state.", "r²SCAN puts Cu's and Ag's filled d levels too high, so such a compound's gap is typically 0.8 to 1.5 eV too narrow, and can close."], "caution": "Some of these results are doubtful; see the notes after them.", "values": {"stable_charges": null, "transition_levels": null}, "structure": {"cell": {"a": 5.509, "c": 7.215}, "sites": [["Ag", "2d", "1/3", "2/3", 0.3175], ["Ba", "1a", 0, 0, 0], ["Mg", "1b", 0, 0, 0.5], ["V", "2d", "1/3", "2/3", 0.7489], ["O", "2d", "1/3", "2/3", 0.9815], ["O", "6g", 0.0897, 0.3331, 0.6757]], "relaxed_in": "r²SCAN", "starting_structure": "a calculated one from the Materials Cloud three-dimensional crystals database, as copied in the data set Massive Atomic Diversity"}, "ground_state": {"method": "r²SCAN", "program": "our DFT code", "energy_above_hull_meV_per_atom": 0, "magnetic_order": "none"}, "notes_on_the_results": {"notes": ["Its levels in HSE06 aren't settled, since not every run finished soundly.", "Counting from the valence-band top, the study from r²SCAN's energies, in the same gap, has (+2/+1) at 0.60 eV; (+1/0) at 0.88 eV; (0/−1) at 1.19 eV; (−1/−2) at 1.36 eV.", "These further numbers aren't settled. By HSE06's own states, at +2, +1, 0, −1 and −2, (+1/−1) lies 0.69 eV above the valence-band top, and (−1/−2) lies 0.96 eV above the valence-band top."], "on_the_method": {"known_error": "This sort of defect wasn't checked systematically, but donors' levels deeper than 0.1 eV were 0.3 eV from measured ones on average, and anion vacancies' 0.5 eV."}}, "run_times": {"this_property": ["Our DFT code, r²SCAN single point (14 atoms, 4×4×4 k-mesh): 8 s on 4 vCPUs (AMD EPYC).", "Our DFT code, HSE06 single point with band energies (14 atoms, 24 k-points, bands at 2 k-points): 29 s on 16 vCPUs (AMD EPYC).", "Our DFT code, r²SCAN single point with band energies (14 atoms, 108 k-points, bands at 4 k-points): 10 s on 4 vCPUs (AMD EPYC).", "Our DFT code, r²SCAN DFPT Γ-point phonons, permittivity and Born charges with their ground state (14 atoms, 4×4×4 k-mesh, further k-points of its own for the field's response): 22 s on 16 vCPUs (AMD EPYC).", "Our DFT code, r²SCAN DFPT Γ-point phonons with their ground state (14 atoms, 192 k-points): 46 s on 16 vCPUs (AMD EPYC).", "pydefect, finite-size charge corrections, 37 runs: 2 to 7 s each on 4 vCPUs, summing to 1.7 min.", "Its runs, timed or not, include those on the perfect crystal, and the semilocal search for the defect's structures."]}}